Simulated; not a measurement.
{"title": "A matched pair for the selective deposition of Mo: MoO₂Cl₂, with aniline as the inhibitor, on Cu(110) and on HfO₂", "precursor": "MoO₂Cl₂ [dichlorodioxomolybdenum]", "inhibitor": "aniline", "co-reactant": "H₂ [hydrogen]", "series": ["Selective deposition: MoO₂Cl₂ [dichlorodioxomolybdenum], after aniline, on two surfaces. The first is each member in turn, and the second is amorphous HfO₂ with 6.7 OH per nm²"], "method": "Plane-wave PAW DFT, on periodic slabs. Learned potentials quenched any glass and proposed the poses and paths, and r²SCAN+rVV10 refined the lowest, so it gives the structures, bond lengths and charges. The other functionals' energies are single points on those structures, with hybrids only where the slab has a gap. A lower pose or path may exist, and only a few sorts of first reaction were searched. On a layer those were up to three sorts at what is left of the surface, and one attack on the inhibitor.", "known_errors": "Such calculations failed our test of whether they predict a measured selectivity. A kinetic rule, which we fixed beforehand, turned their energies into a call of growth on one surface, on the other, or with no selectivity. It was right for 22 of 50 published cases (44%), where always saying “no selectivity” is right for 25. Of the 25 selective cases it got 6 and had 3 backwards, and it called 9 of the other 25 selective. Where all the functionals agreed it was right for 19 of 38. On 24 further cases it got 11, as does that same guess. This tests the slabs, the energies and that rule together, and says nothing of any one energy's accuracy. The simpler comparisons of rates that are given here weren't tested themselves, and neither they nor the methods' agreement should be read as a forecast of whether or where a film grows. Each surface is one small, ideal patch, which is taken to stay as it is. A rate is that of the most reactive site that was found, however scarce, so a face with few such sites can seem as reactive as one with many. Steps, grain boundaries, dirt, later reactions, the precursor's decomposition in the gas and the growth of nuclei are left out, so a ratio of first steps' rates isn't a film's selectivity. This method's transition states missed our check against measurements: r²SCAN+rVV10 put 18 of 19, mostly of small molecules on silicon and metals, lower against the gas than experiments do, and was off by 0.38 eV on average (76% of their mean size, or 3.7 decades in a rate at 250 °C), and rev-vdW-DF2 by 0.30 eV (59%). A second check judged r²SCAN+rVV10's mean errors by pass marks that we fixed beforehand. Its measurements are mostly of small molecules, and its desorptions mostly of weakly bound ones, near 200 K. The 55 free-energy barriers to desorption from metals were 22% off, mostly too high, which passes, but is no better than guessing one value for all (rev-vdW-DF2 was 30% off, mostly too low, and misses). Without Au and Ag r²SCAN+rVV10's error is 32%, which would miss. The 31 on bare oxides and graphite were 18% off, which passes (rev-vdW-DF2 was 29% off, and misses). The 20 prefactors of desorption were 1.5 decades off, mostly too high, which only just passes, but is no better than guessing one value for all. The 16 free-energy barriers to a first reaction on metals were 26% off, mostly too low, which misses (rev-vdW-DF2 was 26% off, mostly too low, and misses). The 14 free-energy barriers to a layer's decomposition on metals were 51% off, mostly too high, which misses, and is no better than guessing one value for all (rev-vdW-DF2 was 50% off, and misses). The worst was four times too high, in a perfect layer that left its fragments no free site, and 3 more layers gave no value. The 10 chances that a precursor reacts at a collision were 4.2 decades off, too high in 8, which misses, and is no better than guessing one value for all (rev-vdW-DF2 was 4.0 decades off, too high in 8, and misses). About half of those references are our estimates from the dose that saturates a face, whereas the calculation is for its best site. The 12 chances that H₂ or CH₄ reacts at a collision with a metal were 1.6 decades off, too high in 12, which passes (rev-vdW-DF2 was 1.0 decades off, too high in 10, and passes). The 43 full layers' densities were 27% off, which misses. On metals the outcome was right for 42 of 43 molecules that react on heating, and 18 of 27 that leave whole, which misses. Another 5 of its slowest cases hadn't ended. No rate was checked for a precursor of Mo, Ru or Hf, on a native oxide, or for any precursor on a layer.", "definitions": "Energies are electronic ones, in eV, with no zero-point term. A binding energy, a top and a reaction energy count from the surface and the molecule apart, and are negative where they lie lower. A reaction's top is its highest saddle, or what stands in for one, and its products may lie higher still. Its barrier is that top above the whole molecule's bound state, as it's given. No barrier was searched between that state and the gas or a path's start, so the desorption barrier is taken as the binding's size. A reaction's values are those of the site where its path was followed, and its product may lie lower at another. A table of the fastest reaction's rates takes each method's own fastest at each temperature. But on a layer each reaction's way in from the gas was followed too, and gives the top where it's the harder step. A layer's loss counts from the intact layer, with any co-reactant apart. It's that of one of the better-held molecules, so a weaker one may go sooner, and the last ones later. A method that has no value for it is given r²SCAN+rVV10's in the fates. Those and the uptakes are a freshly dosed layer's, before any co-reactant. A star marks what is bound to the surface, and ·H a molecule or ligand that has taken up a hydrogen.", "rates": {"about": "Rates are by transition-state theory, from each named method's energies on r²SCAN+rVV10's structures, with a value for each temperature. The spread is the range of the methods' logarithms. rev-vdW-DF2 and optB88-vdW are close kin, so their agreement shows little. Gases are ideal, with their translation, rigid rotation, symmetry number and spin. Calculated vibrations are r²SCAN+rVV10's harmonic ones, of the whole molecule and of the surface's light atoms that it engages. A small imaginary one counts as real, and any under 50 cm⁻¹ is raised to that. Vibrations from the clean face are r²SCAN+rVV10's harmonic ones for the same sort of state without the inhibitor, so they leave out any entropy that crowding takes. Estimated vibrations come from a rule of ours, which turns a gas's rigid motions into soft vibrations and is fitted to calculated ones, so their prefactors are only typical ones. On 919 calculated states, most of them outside that fit, it misses the free energy's thermal part by 12% on average (about 13-fold in a rate at 280 °C), and by far more with bulky ligands, so it's shifted to match a like calculated state where there is one. Every site is taken to cover 0.2 nm², to match the calculated one, to ignore its neighbours and to trap each molecule that strikes it while it's empty. Desorption follows from that by detailed balance. “At once” marks a constant over kT/h, about 10¹³ s⁻¹, where this theory fails and no spread is given. A reaction's rate is how fast an unreacted site is converted for good, if that were its only reaction. A product can fall back until its by-product leaves, or until a further step uses it up, which is assumed to take a second. Only the time that a site spends unreacted is counted, so a rate can exceed that step's. A reaction with no barrier, whose product lies below the bound molecule, is taken straight from the gas, with no wait as that molecule, so its rate is an upper limit. A layer's group that leaves as a molecule counts as lost only once it's in the gas. An H atom that splits off an arriving molecule on a metal is assumed not to return. The rate includes the wait for a molecule, so it can't exceed the collisions, and methods that all reach that limit may still differ on the barrier. Tunnelling, other conformers and a weakly bound molecule's free gliding are left out, so the spread isn't the whole error. These are single steps on an ideal face, and not rates of growth.", "celsius": [250, 400, 550], "pressures_Pa": {"precursor": 10, "inhibitor": 100, "co-reactant": 100}}, "surfaces": {"Cu(110)": {"is": "bare Cu(110)", "work_function_eV": {"r²SCAN+rVV10": 4.54}}, "HfO₂": {"is": "amorphous HfO₂ with 6.7 OH per nm²", "note": "This is one patch of 1.2 nm² of one glass, whose sites differ from each other and from other patches'.", "slab's_band_edges_from_the_vacuum_eV": {"r²SCAN+rVV10": {"highest_filled": -5.69, "lowest_empty": -1.4}, "HSE06-D3(BJ)": {"highest_filled": -6.39, "lowest_empty": -1.07}}}}, "precursor_on_the_clean_surfaces": {"Cu(110)": {"doubts": ["Some of these results are doubtful; see the notes after them."], "whole_molecule": {"held_by": "4 bonds between its Cl and the face's Cu, 5 bonds between its Mo and the face's Cu and 2 bonds between its O and the face's Cu", "shortest_distances_Å": {"its Cl to the face's Cu": 2.25, "its Mo to the face's Cu": 2.68, "its O to the face's Cu": 1.94}, "its_most_stretched_bond": "Mo–Cl, by 19%", "bader_charge_of_the_bound_molecule_e": -1.21, "binding_energy_eV": {"r²SCAN+rVV10": -2.91, "rev-vdW-DF2": -2.04, "optB88-vdW": -2.02, "spread": "0.89 eV (31%)"}, "vibrations": "calculated", "desorption": {"log10_prefactor_per_second_at_400_C": 17.3, "log10_rate_constant_per_second": {"r²SCAN+rVV10": [-9.5, -3.5, 0.3], "rev-vdW-DF2": [-1.2, 3.0, 5.6], "optB88-vdW": [-1.0, 3.1, 5.7], "spread": [8.5, 6.6, 5.4]}}}, "fastest_reaction_by_r²SCAN+rVV10_at_400_C": {"equation": "MoO₂Cl₂ → MoO₂Cl* + Cl*", "doubts": ["Some of these results are doubtful; see the notes after them."], "sort": "scission of its Mo–Cl bond", "bader_charge_of_the_gas's_atoms_at_its_end_e": -1.32, "reaction_energy_eV": {"r²SCAN+rVV10": -3.12, "rev-vdW-DF2": -2.2, "optB88-vdW": -2.19, "spread": "0.93 eV (30%)"}, "vibrations": "calculated", "notes_on_the_results": {"doubts": ["No barrier was found on the path to its product, so its rate is an upper limit.", "Its reaction energy is that of a lower form of the product, to which no way was calculated."]}}, "notes_on_the_results": {"doubts": ["The single point of the bound molecule has a force of 0.23 eV/Å, where the run that made its structure had 0.02. That run had no spin, and the single point has moments."]}}, "HfO₂": {"cell": "1.19 nm², 105 atoms before the gas, 1×1 k-points and 540 eV", "doubts": ["Some of these results are doubtful; see the notes after them."], "whole_molecule": {"held_by": "2 bonds between its Mo and the face's O, 1 bond between its O and the face's Hf, 1 hydrogen bond between its Cl and the face's H and 1 hydrogen bond between its O and the face's H", "shortest_distances_Å": {"its Mo to the face's O": 2.07, "its O to the face's Hf": 2.21, "its Cl to the face's H": 2.14}, "its_most_stretched_bond": "Mo–Cl, by 9%", "bader_charge_of_the_bound_molecule_e": -0.22, "binding_energy_eV": {"r²SCAN+rVV10": -1.92, "rev-vdW-DF2": -1.5, "optB88-vdW": -1.7, "HSE06-D3(BJ)": -1.88, "ωB97M-V": -1.86, "spread": "0.42 eV (22%)"}, "vibrations": "calculated", "desorption": {"log10_prefactor_per_second_at_400_C": 18.1, "log10_rate_constant_per_second": {"r²SCAN+rVV10": [0.8, 4.7, 7.1], "rev-vdW-DF2": [4.8, 7.8, 9.7], "optB88-vdW": [3.0, 6.4, 8.5], "HSE06-D3(BJ)": [5.0, 7.4], "ωB97M-V": [1.4, 5.1, 7.5]}}}, "fastest_reaction_by_r²SCAN+rVV10_at_400_C": {"equation": "O–H* + MoO₂Cl₂ → O–MoO₂Cl* + HCl", "doubts": ["Some of these results are doubtful; see the notes after them."], "sort": "exchange of its Cl with the face's O–H", "lengths_at_its_top_Å": {"O–H, parting": 1.37, "H–Cl, forming": 1.44, "Mo–O, forming": 1.89}, "reaction_energy_with_the_by_product_in_the_gas_eV": {"r²SCAN+rVV10": -1.02, "rev-vdW-DF2": -0.77, "optB88-vdW": -0.89, "HSE06-D3(BJ)": -1.1, "ωB97M-V": -1.01, "spread": "0.33 eV (32%)"}, "the_same_with_the_product_settled_to_a_lower_form_which_the_rates_do_not_use_eV": {"r²SCAN+rVV10": -1.22, "rev-vdW-DF2": -0.93, "optB88-vdW": -1.05, "HSE06-D3(BJ)": -1.31, "ωB97M-V": -1.21, "spread": "0.38 eV (31%)"}, "desorption_barrier_of_the_by_product_eV": {"r²SCAN+rVV10": 0.36, "rev-vdW-DF2": 0.33, "optB88-vdW": 0.36, "HSE06-D3(BJ)": 0.38, "ωB97M-V": 0.28, "spread": "0.10 eV (28%)"}, "vibrations": "calculated", "log10_prefactor_per_second_at_400_C": 12.4, "notes_on_the_results": {"doubts": ["An approximate top stands in for its transition state, so its rate is rough.", "Its top is a saddle that a separate search of ours found, and wasn't converged again here."]}}, "other_reactions": [{"equation": "MoO₂Cl₂ → MoO₂Cl* + Cl*", "doubts": ["Some of these results are doubtful; see the notes after them."], "r²SCAN+rVV10": {"reaction_energy_eV": -1.87}, "notes_on_the_results": {"doubts": ["At 400 °C its product mostly falls back.", "One of its bonds parts where no saddle was located, so its saddle is that of another stage.", "Its saddle is very loose, or another motion's."]}}, {"equation": "O–H* + MoO₂Cl₂ → O–MoOCl₂(OH)*", "doubts": ["Some of these results are doubtful; see the notes after them."], "r²SCAN+rVV10": {"reaction_energy_eV": -1.96}, "notes_on_the_results": {"doubts": ["At 400 °C its product mostly falls back.", "Its reaction energy is that of a lower form of the product, to which no way was calculated."]}}], "notes_on_the_results": {"doubts": ["D3's coefficients for Mo switch near these structures, by a step of about 0.09 eV for each such atom, so HSE06-D3(BJ)'s values are less sure."]}}}, "inhibitor_on_the_clean_surfaces": {"Cu(110)": {"whole_molecule": {"held_by": "1 bond between its N and the face's Cu and 4 bonds between its C and the face's Cu", "shortest_distances_Å": {"its N to the face's Cu": 2.13, "its C to the face's Cu": 2.24}, "bader_charge_of_the_bound_molecule_e": -0.05, "binding_energy_eV": {"r²SCAN+rVV10": -1.7, "rev-vdW-DF2": -1.22, "optB88-vdW": -1.23, "spread": "0.48 eV (28%)"}, "vibrations": "calculated", "desorption": {"log10_prefactor_per_second_at_400_C": 17.7, "log10_rate_constant_per_second": {"r²SCAN+rVV10": [2.4, 5.9, 8.0], "rev-vdW-DF2": [7.0, 9.4, 10.9], "optB88-vdW": [6.9, 9.3, 10.8], "spread": [4.6, 3.5, 2.9]}}}, "fastest_reaction_by_r²SCAN+rVV10_at_400_C": {"equation": "aniline → NHPh* + H*, by N–H scission", "doubts": ["Some of these results are doubtful; see the notes after them."], "sort": "scission of its N–H bond", "lengths_at_its_top_Å": {"N–H, parting": 1.49}, "bader_charge_of_the_gas's_atoms_at_its_end_e": -0.89, "reaction_energy_eV": {"r²SCAN+rVV10": -1.65, "rev-vdW-DF2": -0.96, "optB88-vdW": -0.92, "spread": "0.73 eV (44%)"}, "vibrations": "calculated", "log10_prefactor_per_second_at_400_C": 13.4, "notes_on_the_results": {"doubts": ["By r²SCAN+rVV10 at 400 °C its H could return within a second, so its rate holds only if that H is carried off.", "Its reaction energy is that of a lower form of the product, to which no way was calculated."]}}, "other_reactions": [{"equation": "aniline → C₆H₆N* + H*, by C–H scission", "r²SCAN+rVV10": {"reaction_energy_eV": -1.15}}]}, "HfO₂": {"cell": "1.19 nm², 105 atoms before the gas, 1×1 k-points and 540 eV", "whole_molecule": {"held_by": "1 bond between its N and the face's Hf and 1 hydrogen bond between its H and the face's O", "shortest_distances_Å": {"its N to the face's Hf": 2.45, "its H to the face's O": 1.93}, "bader_charge_of_the_bound_molecule_e": 0.05, "binding_energy_eV": {"r²SCAN+rVV10": -1.4, "rev-vdW-DF2": -1.18, "optB88-vdW": -1.42, "HSE06-D3(BJ)": -1.54, "ωB97M-V": -1.5, "spread": "0.36 eV (26%)"}, "vibrations": "calculated", "desorption": {"log10_prefactor_per_second_at_400_C": 18.1, "log10_rate_constant_per_second": {"r²SCAN+rVV10": [6.0, 8.7, 10.4], "rev-vdW-DF2": [8.1, 10.3, 11.7], "optB88-vdW": [5.8, 8.6, 10.3], "HSE06-D3(BJ)": [4.7, 7.7, 9.6], "ωB97M-V": [5.1, 8.0, 9.8], "spread": [3.4, 2.6, 2.1]}}}, "fastest_reaction_by_r²SCAN+rVV10_at_400_C": {"equation": "OH* + aniline → NHPh* + H₂O", "sort": "condensation of its N–H with the face's O–H group", "lengths_at_its_top_Å": {"N–H, parting": 1.44, "H–O, forming": 1.11, "Hf–N, forming": 2.28}, "reaction_energy_with_the_by_product_in_the_gas_eV": {"r²SCAN+rVV10": 0.28, "rev-vdW-DF2": 0.39, "optB88-vdW": 0.29, "HSE06-D3(BJ)": 0.1, "ωB97M-V": 0.25, "spread": "0.29 eV (104%)"}, "desorption_barrier_of_the_by_product_eV": {"r²SCAN+rVV10": 0.63, "rev-vdW-DF2": 0.58, "optB88-vdW": 0.65, "HSE06-D3(BJ)": 0.58, "ωB97M-V": 0.6, "spread": "0.07 eV (11%)"}, "vibrations": "calculated", "log10_prefactor_per_second_at_400_C": 13.3}, "other_reactions": [{"equation": "aniline → aniline*, which only swaps a proton with the face", "doubts": ["Some of these results are doubtful; see the notes after them."], "r²SCAN+rVV10": {"reaction_energy_eV": -1.37}, "notes_on_the_results": {"doubts": ["At 400 °C its product mostly falls back.", "Its saddle is very loose, or another motion's.", "Bonds other than its own changed too, and the energies include that.", "Its product is the whole molecule again, so its energy is no scission's, and its rate is only that of the swap."]}}]}}, "inhibitor_layers": {"Cu(110)": {"form": "a layer of C₆H₆N from aniline, held by N–Cu and C–Cu bonds (aniline → C₆H₆N* + ½ H₂)", "molecules_in_the_cell": 4, "molecules_per_nm2": 3.7, "height_Å": 5.0, "bonds_to_the_face": {"N–Cu": {"for_each_molecule": 2.0, "mean_Å": 1.98}, "C–Cu": {"for_each_molecule": 0.8, "mean_Å": 2.29}}, "share_of_the_face_hidden_from_above": 0.97, "widest_opening_from_above_Å": 0.5, "widest_opening_with_one_missing_Å": 3.6, "energy_of_adding_the_first_eV": {"r²SCAN+rVV10": -1.42, "rev-vdW-DF2": -0.94, "optB88-vdW": -0.98, "spread": "0.48 eV (34%)"}}, "HfO₂": {"form": "a layer of C₆H₆N from aniline, held by N–Hf bonds, in place of some of the face's OH (aniline + OH* → C₆H₆N* + H₂O)", "molecules_in_the_cell": 5, "molecules_per_nm2": 4.2, "height_Å": 4.2, "bonds_to_the_face": {"N–Hf": {"for_each_molecule": 1.6, "mean_Å": 2.26}}, "share_of_the_face_hidden_from_above": 0.95, "widest_opening_from_above_Å": 1.2, "widest_opening_with_one_missing_Å": 2.3, "face's_protons_left_in_the_cell": {"O–H": 3}, "energy_of_adding_the_first_eV": {"r²SCAN+rVV10": 0.23, "rev-vdW-DF2": 0.34, "optB88-vdW": 0.24, "HSE06-D3(BJ)": 0.04, "ωB97M-V": 0.19, "spread": "0.30 eV (130%)"}, "loss_by_heat": {"equation": "C₆H₆N* + H* → aniline", "doubts": ["Some of these results are doubtful; see the notes after them."], "reaction_energy_with_the_by_product_in_the_gas_eV": {"r²SCAN+rVV10": 1.11, "rev-vdW-DF2": 0.84, "optB88-vdW": 1.06, "HSE06-D3(BJ)": 1.26, "ωB97M-V": 1.13, "spread": "0.42 eV (38%)"}, "vibrations": "calculated and estimated", "log10_rate_per_molecule_per_second": {"r²SCAN+rVV10": [4.8, 7.6, 9.0], "rev-vdW-DF2": [6.7, 8.4, 9.4], "optB88-vdW": [4.2, 7.2, 9.0], "HSE06-D3(BJ)": [3.6, 6.8, 8.6], "ωB97M-V": [3.7, 6.9, 8.7], "spread": [3.1, 1.6, 0.8]}, "notes_on_the_results": {"doubts": ["A stretch of its way has no located saddle, and a higher one may lie there.", "Its top has no imaginary vibration among the atoms that were moved, so it's very flat, or needs more of the face to move.", "The layer is crowded, in that its weakest molecule gains 0.5 eV less than a lone one in r²SCAN+rVV10. Any one molecule's loss can relieve that, so a fast loss may only thin the layer."]}}, "loss_by_H₂": {"equation": "C₆H₆N* + H₂ → aniline + H*", "doubts": ["Some of these results are doubtful; see the notes after them."], "reaction_energy_with_the_by_product_in_the_gas_eV": {"r²SCAN+rVV10": 1.56, "rev-vdW-DF2": 1.39, "optB88-vdW": 1.67, "HSE06-D3(BJ)": 1.59, "ωB97M-V": 1.56, "spread": "0.28 eV (18%)"}, "vibrations": "calculated", "log10_rate_per_molecule_per_second": {"r²SCAN+rVV10": [-6.9, -4.4, -3.0], "rev-vdW-DF2": [-6.7, -4.5, -3.0], "optB88-vdW": [-7.7, -4.7, -3.2], "HSE06-D3(BJ)": [-6.9, -4.2, -2.8], "ωB97M-V": [-7.1, -4.7, -3.2], "spread": [1.0, 0.5, 0.4]}, "notes_on_the_results": {"doubts": ["A path with a saddle 0.15 eV lower was passed over, for its poorer product or its other stages.", "The layer is crowded, in that its weakest molecule gains 0.5 eV less than a lone one in r²SCAN+rVV10. Any one molecule's loss can relieve that, so a fast loss may only thin the layer."]}}, "notes_on_the_results": {"doubts": ["At 200 °C, with the inhibitor at 100 Pa and what it gives off at 0.1 Pa, this layer's free energy is about 1.2 eV a cell above that of the clean face, by r²SCAN+rVV10 and a lone molecule's thermal terms. So it would fill only with more of the inhibitor, or less of that gas."]}}}, "precursor_on_a_full_layer": {"Cu(110)": {"doubts": ["Some of these results are doubtful; see the notes after them."], "whole_molecule": {"held_by": "hydrogen bonding of its O to an inhibitor's H", "shortest_distances_Å": {"its O to an inhibitor's H": 2.28}, "height_of_its_Mo_above_the_undisturbed_layer's_highest_heavy_atom_Å": 0.3, "bader_charge_of_the_bound_molecule_e": -0.34, "binding_energy_eV": {"r²SCAN+rVV10": -0.77, "rev-vdW-DF2": -0.59, "optB88-vdW": -0.79, "spread": "0.20 eV (26%)"}, "vibrations": "estimated", "desorption": {"log10_prefactor_per_second_at_400_C": 16.4, "log10_rate_constant_per_second": {"r²SCAN+rVV10": [10.4, 11.8, 12.6], "rev-vdW-DF2": [12.1, 13.1, "at once"], "optB88-vdW": [10.2, 11.6, 12.5], "spread": [1.5, null]}}}, "notes_on_the_results": {"doubts": ["The whole precursor also has a lower state between the inhibitors. In r²SCAN+rVV10 it lies at -1.31 eV from the gas, and a held structure on that way in at -0.39. The rates don't wait in it, and so may be too high where it's cool."]}}, "HfO₂": {"note": "These take the layer as given, though r²SCAN+rVV10 doesn't show it to stay at 250 or 400 or 550 °C.", "cell": "1.19 nm², with 160 atoms in the slab and its layer, 1×1 k-points and a cutoff of 540 eV", "doubts": ["Some of these results are doubtful; see the notes after them."], "not_searched": ["The clean face's reaction O–H* + MoO₂Cl₂ → O–MoOCl₂(OH)* wasn't searched here."], "whole_molecule": {"held_by": "hydrogen bonding of its O to an inhibitor's H", "shortest_distances_Å": {"its O to an inhibitor's H": 2.2}, "height_of_its_Mo_above_the_undisturbed_layer's_highest_heavy_atom_Å": -0.7, "bader_charge_of_the_bound_molecule_e": -0.09, "binding_energy_eV": {"r²SCAN+rVV10": -0.51, "rev-vdW-DF2": -0.35, "optB88-vdW": -0.58, "HSE06-D3(BJ)": -0.58, "spread": "0.23 eV (45%)"}, "vibrations": "estimated", "desorption": {"log10_rate_constant_per_second": {"r²SCAN+rVV10": [12.8, "at once", "at once"], "rev-vdW-DF2": ["at once", "at once", "at once"], "optB88-vdW": [12.2, "at once", "at once"], "HSE06-D3(BJ)": [12.2, "at once", "at once"]}}}, "fastest_reaction_by_r²SCAN+rVV10_at_400_C": {"doubts": ["Some of these results are doubtful; see the notes after them."], "sort": "exchange of its Cl with the face's O–H", "lengths_at_its_top_Å": {"O–H, parting": 1.41, "H–Cl, forming": 1.42, "Mo–O, forming": 1.82}, "reaction_energy_with_the_by_product_in_the_gas_eV": {"r²SCAN+rVV10": 0.06, "rev-vdW-DF2": 0.25, "optB88-vdW": 0.05, "HSE06-D3(BJ)": 0.14, "spread": "0.20 eV"}, "vibrations": "calculated and from the clean face and estimated", "log10_prefactor_per_second_at_400_C": 10.7, "notes_on_the_results": {"doubts": ["Its saddle wasn't followed down to the reactants and the products.", "In the learned potential its products didn't keep the equation's bonds while they lay together on the surface, so only their energy apart is given.", "Other bonds changed too, or an inhibitor was pushed up, and the energies include that."]}}, "other_reactions": [{"doubts": ["Some of these results are doubtful; see the notes after them."], "notes_on_the_results": {"doubts": ["At 400 °C its product mostly falls back.", "Its saddle wasn't followed down to the reactants and the products."]}}, {"doubts": ["Some of these results are doubtful; see the notes after them."], "r²SCAN+rVV10": {"reaction_energy_with_the_by_product_in_the_gas_eV": -0.16}, "notes_on_the_results": {"doubts": ["Its saddle wasn't followed down to the reactants and the products.", "Its saddle is so flat that the precursor's and the reacting atoms' vibrations show no unstable mode, so it may be only a shoulder.", "Other bonds changed too, or an inhibitor was pushed up, and the energies include that."]}}], "notes_on_the_results": {"doubts": ["D3's coefficients for Mo switch near these structures, by a step of about 0.15 eV for each such atom, so HSE06-D3(BJ)'s values are less sure."]}}}, "precursor_on_a_layer_with_one_molecule_missing": {"Cu(110)": {"not_searched": ["No further reaction was searched, since in the learned potential the precursor reacts freely with the face itself."], "whole_molecule": {"held_by": "bonding of its Cl to the face's Cu, bonding of its O to the face's Cu and bonding of its Mo to the face's Cu", "shortest_distances_Å": {"its Mo to the face's Cu": 2.69, "its Cl to the face's Cu": 2.23}, "height_of_its_Mo_above_the_undisturbed_layer's_highest_heavy_atom_Å": -3.2, "bader_charge_of_the_bound_molecule_e": -1.06, "binding_energy_eV": {"r²SCAN+rVV10": -2.87, "rev-vdW-DF2": -2.14, "optB88-vdW": -2.28, "spread": "0.73 eV (25%)"}, "vibrations": "estimated", "desorption": {"log10_prefactor_per_second_at_400_C": 17.2, "log10_rate_constant_per_second": {"r²SCAN+rVV10": [-9.3, -3.4, 0.3], "rev-vdW-DF2": [-2.3, 2.1, 4.8], "optB88-vdW": [-3.6, 1.1, 4.0], "spread": [7.0, 5.5, 4.5]}}}, "fastest_reaction_by_r²SCAN+rVV10_at_400_C": {"equation": "MoO₂Cl₂ → MoO₂Cl* + Cl*", "doubts": ["Some of these results are doubtful; see the notes after them."], "sort": "scission of its Mo–Cl bond", "reaction_energy_eV": {"r²SCAN+rVV10": -3.11, "rev-vdW-DF2": -2.35, "optB88-vdW": -2.51, "spread": "0.76 eV (24%)"}, "vibrations": "from the clean face and estimated", "notes_on_the_results": {"doubts": ["No barrier was found on the path to its product, so its rate is an upper limit.", "That nothing hinders its way from the gas is the learned potential's finding alone."]}}}, "HfO₂": {"note": "These take the layer as given, though r²SCAN+rVV10 doesn't show it to stay at 250 or 400 or 550 °C.", "cell": "1.19 nm², with 149 atoms in the slab and its layer, 1×1 k-points and a cutoff of 540 eV", "doubts": ["Some of these results are doubtful; see the notes after them."], "not_searched": ["The clean face's reaction O–H* + MoO₂Cl₂ → O–MoOCl₂(OH)* wasn't searched here.", "The products of scission of its Mo–Cl bond were only the bound precursor, with a bridging ligand."], "whole_molecule": {"held_by": "bonding of its Mo to the face's O, bonding of its O to the face's Hf and bonding of its Cl to the face's Hf", "shortest_distances_Å": {"its Mo to the face's O": 2.04, "its O to the face's Hf": 2.38}, "height_of_its_Mo_above_the_undisturbed_layer's_highest_heavy_atom_Å": -4.0, "bader_charge_of_the_bound_molecule_e": -0.22, "binding_energy_eV": {"r²SCAN+rVV10": -1.29, "rev-vdW-DF2": -0.87, "optB88-vdW": -1.14, "HSE06-D3(BJ)": -1.29, "spread": "0.42 eV (33%)"}, "vibrations": "estimated", "desorption": {"log10_prefactor_per_second_at_400_C": 18.3, "log10_rate_constant_per_second": {"r²SCAN+rVV10": [6.0, 8.7, 10.5], "rev-vdW-DF2": [10.0, 11.9, 13.0], "optB88-vdW": [7.4, 9.8, 11.4], "HSE06-D3(BJ)": [6.0, 8.8, 10.5], "spread": [4.0, 3.2, 2.5]}}}, "fastest_reaction_by_r²SCAN+rVV10_at_400_C": {"doubts": ["Some of these results are doubtful; see the notes after them."], "sort": "exchange of its Cl with the face's O–H", "lengths_at_its_top_Å": {"O–H, parting": 1.4, "H–Cl, forming": 1.44, "Mo–O, forming": 1.89}, "reaction_energy_with_the_by_product_in_the_gas_eV": {"r²SCAN+rVV10": -0.41, "rev-vdW-DF2": -0.22, "optB88-vdW": -0.4, "HSE06-D3(BJ)": -0.64, "spread": "0.42 eV (102%)"}, "vibrations": "calculated and from the clean face and estimated", "log10_prefactor_per_second_at_400_C": 13.2, "notes_on_the_results": {"doubts": ["Its own way in had a hump, which isn't counted, since in the learned potential another pose gets to the face more easily. No path between the two was searched.", "In DFT its products didn't keep the equation's bonds while they lay together on the surface, so only their energy apart is given.", "Other bonds changed too, or an inhibitor was pushed up, and the energies include that."]}}, "notes_on_the_results": {"doubts": ["Other bonds changed too, or an inhibitor was pushed up, and the energies include that.", "D3's coefficients for Mo switch near these structures, by a step of about 0.14 eV for each such atom, so HSE06-D3(BJ)'s values are less sure."]}}}, "comparison": {"about": "These are calculated steps on ideal slabs, and no forecast of whether or where a film grows, even where the methods agree. A rule that we built on such steps called 22 of 50 published cases of selective deposition rightly (44%), where always saying “no selectivity” gets 25. What follows comes from the same states as the rates above. The precursor's uptake is how often an empty site gains it for at least a second. Where the bound molecule stays that long, every collision is assumed to count, less any that a calculated saddle before that state turns back. Otherwise it's the collisions times the chance of its likeliest reaction that leaves its central atom there. It has a range where a product can fall back or carry that atom off, or where the whole molecule, if it ignored its neighbours, would fill most sites but leaves within a second, as the further step that uses that state up takes a second or no time. Where r²SCAN+rVV10 has a by-product leave within that second, its calculated exit is the further step, and gives no range. By our own criterion the inhibitor stays where a lone molecule takes the layer's form within 100 s at 100 Pa, and then can't return to the gas within a second. A form that loses an H to a metal, or an acidic one to a bare metallic nitride's N or a metal's adsorbed O (whose hop to the metal is assumed), stays instead unless it's over 0.2 eV uphill in free energy, with that H adsorbed or gone as H₂ at 0.1 Pa, and always where we lack the H's energy. The layer is then taken to be complete, unless heat removes one of its molecules, or takes one over the top of a scission on a metal (other than a β hydrogen's), within a second, which may only thin it, and the precursor then has no rate. Nor has it where a form that wouldn't last crosses such a top, or loses one of two fragments other than H, sooner than it returns to the gas. Otherwise, where no form stays the surface is taken to be clean, though a few molecules may still break there, and where only another form does, whose layer wasn't calculated, the precursor has no rate. A layer is full by our own cut-off on what a further molecule gains, and a missing molecule's site is as it was before the inhibitor came. Further bonds, cross-links and reactions of a molecule's leftover ligands are left out, and only a few sorts of loss were searched. A form that has given off a by-product is assumed not to return, though on a hydroxylated oxide it might, by taking a neighbouring OH's proton.", "the_inhibitor's_fate": {"Cu(110)": {"note": "These leave out its decomposition, which has no calculated rate.", "r²SCAN+rVV10": ["stays unless it decomposes", "stays unless it decomposes", "stays unless it decomposes"], "rev-vdW-DF2": ["stays unless it decomposes", "stays unless it decomposes", "stays only if its by-product can't return"], "optB88-vdW": ["stays unless it decomposes", "stays unless it decomposes", "stays unless it decomposes"]}, "HfO₂": {"r²SCAN+rVV10": ["thins or decomposes", "thins or decomposes", "thins or decomposes"], "rev-vdW-DF2": ["thins or decomposes", "thins or decomposes", "thins or decomposes"], "optB88-vdW": ["thins or decomposes", "thins or decomposes", "thins or decomposes"], "HSE06-D3(BJ)": ["thins or decomposes", "thins or decomposes", "thins or decomposes"], "ωB97M-V": ["thins or decomposes", "thins or decomposes", "thins or decomposes"]}}, "log10_of_the_precursor's_uptake_on_Cu(110)_over_that_on_HfO₂": {"without the inhibitor": {"r²SCAN+rVV10": [0.0, 0.0, 0.0], "rev-vdW-DF2": [0.0, "-1.6 to 0.0", "-4.3 to 0.1"], "optB88-vdW": [0.0, "-1.7 to 0.0", "-4.5 to 0.0"], "spread": [0.0, 1.7, 4.5]}}, "at_400_C": {"the inhibitor": "By r²SCAN+rVV10, on Cu(110) the inhibitor stays unless it decomposes, and on HfO₂ it thins or decomposes. On Cu(110) the layer's form lasts only if the H that it loses is carried off. On Cu(110) no rate is given for the layer's loss by heat or H₂. On HfO₂ heat removes a better-held molecule of the layer in very roughly 10^-8 s (C₆H₆N* + H* → aniline, +1.1 eV). What that leaves can differ from the calculated gap.", "without the inhibitor": "By r²SCAN+rVV10, on Cu(110) the precursor binds by 2.9 eV and stays, and is assumed to be taken up at every collision, which is an upper limit, as any barrier on its way in is left out. On HfO₂ the precursor is taken up by reacting (O–H* + MoO₂Cl₂ → O–MoO₂Cl* + HCl), at very roughly 10^4 s⁻¹. On HfO₂ the top is approximate, so the rate is rough. Its calculated uptake is within tenfold on the two by r²SCAN+rVV10, but left undecided between the two by rev-vdW-DF2 and optB88-vdW. It's over 1 s⁻¹ on both by all 3 methods."}}}